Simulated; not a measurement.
{"property": "XPS core-level shifts at a defect", "host": "bulk hexagonal BN", "formula": "BN", "space_group": "P6_3/mmc", "defect": "Al on a site of B next to N on a site of B", "symbol": "Al_B–N_B(+2)", "charge": 2, "series": ["Core-level shifts of Al in bulk hexagonal BN", "Core-level shifts of the host's atoms around a guest on a site of B next to N on a site of B in bulk hexagonal BN"], "method": "Every value is calculated by DFT, and not measured, in the plane-wave PAW program VASP 6.6.1. The cell has 168 sites, on the measured lattice (Wyckoff, Crystal Structures, volume 1, 1963), with one mean-value k-point, a cutoff of 410 eV and the PAW files Al_GW, B_GW and N. The start is the lowest state of this charge in an earlier search of many sites, shapes and spins, in r²SCAN and HSE06. Its relaxation is in the meta-GGA r²SCAN, as a closed shell. That state's bonds, charges and core levels are used to choose at most three atoms, within 5.5 Å of the defect. On that structure, r²SCAN, the screened hybrid HSE06 and the GGA PBEsol give each one's binding energy as the difference of two total energies (ΔSCF), without and with a whole core hole. Its electron leaves the cell, the valence electrons relax, and the atoms and the other core electrons are held. The hole has no spin, and there is no spin–orbit coupling. Such an energy holds a constant of the PAW file, so only its shift is given, from a reference in the same supercell. Our own code aligns each cell with the perfect one by its far atoms' core levels, and takes out the potential of a charged defect's images, as Kumagai and Oba's point charges (Phys. Rev. B 89, 195205) in the crystal's calculated static permittivity. Bader charges are from critic2, with the smooth valence density summed in the whole density's basins, so they can differ from all-electron ones. The warm-ups start from neutral atoms' density, which in a charged cell draws a harmless warning from VASP's mixer (BRMIX).", "definitions": "A positive shift is to a higher binding energy. It's that between two peaks of one sample, with one Fermi level, in the limit of few defects. A defect that moves the Fermi level also moves all the peaks together, which isn't counted. A charged defect's own potential is counted, with no screening by free carriers or by a nearby defect of the other sign. The initial-state part is from the Kohn–Sham core level in the ground state, and the screening part is the rest, which is negative where the electrons screen the hole better than at the reference. The final state is the one that an SCF with a closed shell reached, and there are no satellites, widths or intensities. Few atoms lie beside a dilute defect, so a shift doesn't show that its peak could be seen. A small v is a vacancy.", "lab_check": "This method missed its lab check, whose mark was a mean miss of 25%. On 36 shifts of a host's atom with one or two known bonds changed, r²SCAN's mean miss was 0.63 eV, or 56% of the measured shifts' mean size (59% in HSE06 and 52% in PBEsol). Of the 34 that were measured at 0.3 eV or more, it gave 33 the right sign and 1 almost no shift, but it gave the smaller shift of Si–H in silicon the wrong sign. All are lines of O, C, Si, Ge or As, so no metal's line was checked, and none was measured at a lone defect in a bulk crystal. They are of the same bond at a surface, at an interface or in a film, where its strain, screening and charge differ. Our shift was too large in 13 of the 14 where our defect was charged (mostly O–H), and too small in 15 of the 22 where it was neutral. On 6 shifts between two forms of a guest, mostly in heavily doped or implanted samples, r²SCAN's mean miss was 2.55 eV (89%), with every sign right. Most of that miss is from two shifts in SiO₂ between forms of opposite charge, which it made about 2.5 times too large.", "known_error": "In our tests in r²SCAN, a cell about twice as large moved 35 shifts at 16 charged defects by a mean 0.02 eV (1.5% of their mean size) and at most 0.08, and 12 shifts at 6 neutral ones by a mean 0.04 eV (6%) and at most 0.15, at a deep defect in silicon. A cutoff of 600 eV with harder PAW files for the light elements moved 20 shifts by a mean 0.01 eV (0.7%). Like atoms' core levels in the perfect cells differ by up to 0.04 eV, and mostly by under 0.01, so a shift of under 0.1 eV means little. Searching 61 defects again, with three times the random moves, found a lower state at 7 of their 183 stable charges (4%).", "notes": ["In our tests on a few gas molecules, the frozen core of this PAW file for Al put two Al 2p shifts a mean 0.15 eV (12%) off all-electron ΔSCF's in PySCF.", "In our test on one pair of gas molecules, the frozen core of this PAW file for B made the B 1s shift 7% larger than all-electron ΔSCF's in PySCF."], "lines": [{"line": "Al 2p", "atom": "Al2", "which": "the defect's own Al", "neighbours_in_r²SCAN": "4 N at 1.74 to 1.99 Å", "Bader_charge_in_r²SCAN_e": 2.41, "against": "the line of Al_B(0) in the same crystal", "shift_eV": {"r²SCAN": 2.54, "HSE06": 2.6, "PBEsol": 2.46}, "agreement_between_methods": "The three methods agree on the sign. They span 0.14 eV, or 6% of their mean size.", "parts_in_r²SCAN_eV": {"initial_state": 2.58, "screening": -0.04}, "alignment_and_images_included_in_r²SCAN_eV": 1.33, "reference_sites_in_r²SCAN": [{"neighbours": "4 N at 1.75 to 2.09 Å", "Bader_charge_e": 2.4}]}, {"line": "N 1s", "atom": "N1", "which": "part of the defect itself, on no site of N's own or sharing one", "neighbours_in_r²SCAN": "3 N at 1.31 to 1.37 Å", "Bader_charge_in_r²SCAN_e": 0.07, "against": "the line of N in the perfect crystal", "no_value": {"r²SCAN": "With the core hole, a level was partly filled."}}, {"line": "B 1s", "atom": "B13", "which": "of the B at and around the defect, the one with the largest initial-state shift, which is on or near a site of its own, 2.5 Å from the nearest part of the defect", "neighbours_in_r²SCAN": "3 N at 1.41 to 1.51 Å", "Bader_charge_in_r²SCAN_e": 2.21, "against": "the line of B in the perfect crystal", "shift_eV": {"r²SCAN": 2.48, "HSE06": 2.58, "PBEsol": 2.4}, "agreement_between_methods": "The three methods agree on the sign. They span 0.18 eV, or 7% of their mean size.", "parts_in_r²SCAN_eV": {"initial_state": 2.64, "screening": -0.16}, "alignment_and_images_included_in_r²SCAN_eV": 1.4, "reference_sites_in_r²SCAN": [{"neighbours": "3 N at 1.45 Å", "Bader_charge_e": 2.22}]}], "structure_in_r²SCAN": {"shape": "One N lies on a 3-fold site of B, with 3 N at 1.31 to 1.37 Å. One Al lies between the sites, with 4 N at 1.74 to 1.99 Å. A 3-fold site of B is empty, 2.58 Å from the N and 1.04 Å from the Al. Those two atoms are 2.78 Å apart.", "largest_force_eV_per_Å": 0.02, "triplet_above_the_closed_shell_at_this_structure_and_k_point_eV": 1.55, "nearest_and_most_shifted_atoms": {"columns": "atom, x, y and z (Å from the defect's middle), Bader charge (e), and initial-state shift (eV; Al 2p, B 1s and N 1s) from its own site in the perfect crystal, or for one of the defect's own atoms from its reference", "rows": ["N1 0.889 -1.485 0.277 +0.07 +9.89", "Al2 -0.460 0.760 -0.656 +2.41 +2.58", "N3 0.935 -0.189 0.113 -1.02 +4.48", "N4 2.048 -2.165 0.408 -1.15 +5.12", "N5 -0.315 -2.130 0.287 -1.13 +5.14", "N6 -1.797 -0.049 0.120 -2.21 +0.76", "N7 -0.418 2.335 0.085 -2.24 +0.32", "N8 -0.436 0.729 -2.648 -2.31 +2.93", "B9 2.079 -3.657 0.426 +2.22 +2.37", "B10 3.368 -1.422 0.401 +2.21 +2.54", "B11 -1.715 -1.411 0.301 +2.21 +2.21", "B12 -0.383 -3.631 0.373 +2.22 +2.44", "B13 2.144 0.692 0.305 +2.21 +2.64", "B14 0.824 2.951 0.288 +2.23 +1.20", "B15 -2.984 0.736 0.300 +2.23 +1.19", "B16 -1.683 2.958 0.287 +2.23 +1.02"]}, "references": {"Al_B(0)": "One Al lies 0.96 Å from a 3-fold site of B, with 4 N at 1.75 to 2.09 Å."}, "primitive_cell_Å": ["2.5040 0.0000 0.0000", "-1.2520 2.1685 0.0000", "0.0000 0.0000 6.6610"], "supercell_matrix": [[-2, 3, -1], [-2, 3, 1], [5, 3, -1]], "nearest_image_Å": 12.8}, "run_times": ["r²SCAN relaxation in VASP, with core levels and a triplet's single point, 2 runs (168 atoms): 440 to 542 s each on 16 vCPUs (Intel Xeon).", "r²SCAN relaxation of the perfect cell in VASP, with core levels (168 atoms): 107 s on 16 vCPUs (AMD EPYC).", "r²SCAN single point in VASP, and its Bader charges in critic2, 3 runs (168 atoms): 144 to 213 s each on 16 vCPUs (AMD EPYC, Intel Xeon).", "r²SCAN single points without a core hole and with each, in VASP, from a semilocal warm-up, 4 runs (168 atoms): 354 to 578 s each on 16 vCPUs (AMD EPYC, Intel Xeon).", "HSE06 single point without a core hole, in VASP, from a semilocal warm-up, 3 runs (168 atoms): 452 to 569 s each on 16 vCPUs (AMD EPYC, Intel Xeon).", "HSE06 single point with a core hole, in VASP, from a semilocal warm-up, 5 runs (168 atoms): 361 to 500 s each on 16 vCPUs (AMD EPYC, Intel Xeon).", "PBEsol single points without a core hole and with each, in VASP, from a semilocal warm-up, 4 runs (168 atoms): 113 to 363 s each on 16 vCPUs (AMD EPYC).", "PBEsol single point without a core hole, in VASP, from a semilocal warm-up (168 atoms): 57 s on 16 vCPUs (AMD EPYC)."]}